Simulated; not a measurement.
{"molecule": "MoO2(NH2)", "what": "The cross section and rate for the ionisation of amidodioxomolybdenum by electrons, with its polarisability, in the gas", "formula": "H2MoNO2", "ligands": {"NH2": "amido"}, "about": "Each species is calculated as one molecule in vacuum, in its lowest form found. Molecules are chosen to fill series, and some have never been made.", "series": ["The ions of MO2(NH2), in the gas", "The ions of MoO2X, in the gas", "The ions of MoOₙ(NH2), in the gas", "The ions of MoO2(NH2)ₙ, in the gas"], "method": {"structure": "The lowest form found of the neutral, a doublet, from starts that the learned potential OrbMol-v2 proposed. It was relaxed in ωB97X-D3(BJ), in PySCF.", "cross_section": "The binary-encounter-Bethe (BEB) model of Kim and Rudd (Phys. Rev. A 50, 3954), a formula with no fitted constant, on the binding and kinetic energies of Hartree–Fock orbitals from PySCF 2.15.1. Those are in def2-TZVP. The level with the largest share (69%) of the orbital that ωB97X-D3(BJ)'s ion lacks is moved to ωB97M-V's vertical ionisation energy, as is any that lies above that, and the others keep Hartree–Fock's energies, which are often too deep. The rates depend strongly on those levels, so they're rougher than the peak. It's the total over all the ions that a collision gives, but leaves out excitation followed by autoionisation. Orbitals of like energies are listed together. Atoms beyond Ne have that basis uncontracted, and SBKJC core potentials, after Huo and Kim (Chem. Phys. Lett. 319, 576). Ionisation from those cores is left out.", "on_G₀W₀'s_levels": "The same sum, on ωB97X-D3(BJ)'s orbitals in that basis, with their binding energies from PySCF's G₀W₀ (density-fitted, by analytic continuation), and with no level moved. Each estimates a band of the photoelectron spectrum, without spin–orbit coupling, though beyond about 20 eV a real band often breaks up into satellites. Levels that DFT puts deeper than 40 eV only keep DFT's energies, and are marked so. A level's make-up is Löwdin's, in the free atoms' orbitals. Each spin has levels of its own, which only roughly stand for the ion's multiplets.", "dipole_and_polarisability": "ωB97M-V without its VV10 term, in PySCF, with all electrons in x2c-TZVPPall and diffuse functions. The polarisability is the electronic part alone, from the dipole in small static fields."}, "checks_against_measurements": ["On 1 measured peak cross section of a transition metal's compound, BEB on Hartree–Fock's levels is off by 0.30 Å² (2.0%), but that is too few to judge. BEB on G₀W₀'s levels is off by 9.7%.", "The rates, and the cross sections away from the peak, aren't checked.", "On 23 measured first photoelectron bands of transition metals' compounds (mostly closed shells), G₀W₀ is off by a mean of 0.25 eV (2.6%) and at most 0.7 eV, which passes the limit of 5% that was set beforehand. Their deeper levels aren't checked.", "On 16 measured polarisabilities (of hydrides, halides, three metallocenes and OsO4), ωB97M-V is off by a mean of 0.31 Å³ (3.6%), which passes the limit of 6% that was set beforehand, as do its trends. It had no case like this one, so this counts as unchecked."], "vertical_ionisation_energy_eV": {"ωB97M-V": 8.91, "PBE0-D3(BJ)": 8.87, "r²SCAN-D4": 8.72, "B2GP-PLYP-D3(BJ)": 8.49, "CCSD(T)": 8.69}, "Hartree–Fock_orbitals_[binding_eV,kinetic_eV,electrons]": [[10.4, 44.4, 1, "moved to the ionisation energy"], [11.4, 47.2, 1], [12.6, 42.3, 1], [12.6, 61.8, 1], [12.9, 45.9, 1], [13.5, 65.6, 1], [13.9, 60.8, 1], [14.0, 50.5, 2], [15.0, 59.5, 1], [15.7, 60.1, 2], [16.1, 59.7, 3], [17.3, 47.2, 2], [19.0, 36.2, 2], [31.4, 52.0, 2], [32.5, 82.4, 1], [33.6, 82.1, 2], [34.7, 82.5, 1], [51.5, 51.9, 1], [53.5, 49.6, 2], [55.3, 49.9, 3], [84.3, 33.1, 1], [86.3, 32.9, 1], [424.2, 601.9, 2], [560.1, 794.6, 4]], "BEB_cross_section_Å²": {"10 eV": 0.0771, "12 eV": 0.243, "15 eV": 0.844, "20 eV": 2.56, "30 eV": 5.32, "50 eV": 7.88, "70 eV": 8.74, "100 eV": 8.9, "200 eV": 7.59, "500 eV": 4.72, "1000 eV": 2.93}, "its_peak": {"eV": 91, "Å²": 8.93}, "BEB_rate_coefficient_for_Maxwellian_electrons_m³_per_s": {"kT = 2 eV": {"value": 1.6e-16, "with_the_methods'_highest_and_lowest_ionisation_energies": [1.6e-16, 1.9e-16]}, "kT = 3 eV": {"value": 1.3e-15, "with_the_methods'_highest_and_lowest_ionisation_energies": [1.3e-15, 1.5e-15]}, "kT = 5 eV": {"value": 9.3e-15, "with_the_methods'_highest_and_lowest_ionisation_energies": [9.3e-15, 9.7e-15]}, "kT = 10 eV": {"value": 5.3e-14, "with_the_methods'_highest_and_lowest_ionisation_energies": [5.3e-14, 5.4e-14]}}, "on_G₀W₀'s_levels": {"G₀W₀_levels_[binding_eV,kinetic_eV,electrons,make-up]": [[8.9, 45.1, 1, "52% Mo 4d, 23% O 2p"], [11.1, 48.6, 2, "62% N 2p, 34% O 2p"], [11.2, 66.2, 2, "98% O 2p"], [11.8, 58.6, 1, "76% O 2p"], [12.1, 56.7, 1, "68% O 2p"], [12.7, 53.5, 2, "48% O 2p, 30% Mo 4d"], [13.4, 54.4, 2, "62% O 2p, 35% Mo 4d"], [13.7, 61.2, 3, "61% O 2p, 23% Mo 4d"], [14.0, 58.9, 1, "57% O 2p, 24% Mo 4d"], [15.5, 47.5, 2, "46% N 2p, 29% Mo 4d"], [17.7, 36.8, 2, "63% N 2p, 29% H 1s"], [27.2, 53.5, 2, "60% N 2s, 28% H 1s"], [27.5, 85.3, 2, "83% O 2s"], [28.2, 81.4, 2, "78% O 2s"], [47.2, 50.4, 2, "96% Mo 4p", "DFT's"], [48.1, 49.7, 4, "94% Mo 4p", "DFT's"], [74.8, 33.1, 2, "96% Mo 4s", "DFT's"], [393.0, 601.4, 2, "100% N 1s", "DFT's"], [523.3, 793.9, 4, "100% O 1s", "DFT's"]], "BEB_cross_section_Å²": {"10 eV": 0.0768, "12 eV": 0.345, "15 eV": 1.45, "20 eV": 3.69, "30 eV": 6.81, "50 eV": 9.61, "70 eV": 10.5, "100 eV": 10.6, "200 eV": 8.86, "500 eV": 5.44, "1000 eV": 3.36}, "its_peak": {"eV": 86, "Å²": 10.6}, "BEB_rate_coefficient_for_Maxwellian_electrons_m³_per_s": {"kT = 2 eV": 2.4e-16, "kT = 3 eV": 2e-15, "kT = 5 eV": 1.3e-14, "kT = 10 eV": 6.9e-14}, "agreement": "Its first level, at 8.90 eV, is within 1% of ωB97M-V's vertical ionisation energy. Its peak is 19% above that on Hartree–Fock's levels, and its rate at kT = 3 eV is 49% above theirs."}, "in_ωB97M-V": {"dipole_moment_D": 4.36, "mean_polarisability_Å³": 8.15}, "atoms_in_ωB97X-D3(BJ)_Å": "Mo 0.000 0.000 0.000; O 0.363 -1.563 -0.507; O 1.301 1.054 0.168; N -1.557 0.272 1.113; H -1.697 1.073 1.714; H -2.241 -0.443 1.324", "run_times": ["ωB97X-D3(BJ) relaxations of a neutral species, with its vibrations, and its single points in four functionals and with spin–orbit coupling, and its ions at that structure, its Hartree–Fock orbitals and its dipole in small fields, in PySCF (6 atoms): 503 s on 4 vCPUs (Intel Xeon).", "ωB97X-D3(BJ) single points of a neutral and its cation, with the neutral's Hartree–Fock orbitals and G0W0 levels, in PySCF (6 atoms): 50 s on 4 vCPUs (Intel Xeon)."]}